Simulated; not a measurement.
{"formula": "CeCdPN", "space_group": "R-3m", "property": "spin–orbit splittings at the band edges", "method": {"name": "r²SCAN with spin–orbit coupling", "program": "dft", "known_error": "In our tests on 11 semiconductors with no atom heavier than tellurium, r²SCAN's split-off energies were typically 5% under the measured ones (in Carrier and Wei, arXiv:cond-mat/0403409), while its gaps are usually too narrow, and its spin splittings have had only one test against measurement (Sakano et al., arXiv:1205.3005)."}, "notes": ["The bands, and so the gap, were made self-consistent with spin–orbit coupling, with no atom moved.", "The crystal has an inversion, which with time reversal keeps every level twofold, so no band's spins are split.", "Coordinates of k are in the reciprocal axes of the conventional cell."], "structure": {"cell": {"a": 4.096, "c": 31.585}, "sites": [["Ce", "6c", 0, 0, 0.1237], ["Cd", "6c", 0, 0, 0.302], ["P", "6c", 0, 0, 0.3932], ["N", "6c", 0, 0, 0.1929]], "relaxed_in": "r²SCAN", "starting_structure": "a calculated one from the Alexandria database"}, "values": {"r²SCAN_gap_without_the_coupling_eV": 0.63, "r²SCAN_gap_with_the_coupling_eV": 0.61, "valence_top_at": "zone-boundary point k = (0, 0, 1.5)", "conduction_bottom_at": "Γ", "valence_spin_splitting_meV": 0, "valence_spin_splitting_coefficient_α_eV_Å": 0, "conduction_spin_splitting_meV": 0, "conduction_spin_splitting_coefficient_α_eV_Å": 0}, "ground_state": {"method": "r²SCAN", "program": "dft", "energy_above_hull_meV_per_atom": 84, "magnetic_order": "none"}, "notes_on_the_results": {"notes": ["Without the coupling, neither edge is a threefold level that lies clear of the other bands, so no split-off energy is given.", "The remaining notes are on the crystal's structure and ground state.", "At its size, the gap in r²SCAN is typically 20 to 40% too narrow, by our tests, and can be under half the real one."]}, "run_times": {"this_property": ["r²SCAN+SOC single point with band energies (8 atoms, 98 k-points, with a search for the band edges over many further k-points): 13 s on 16 vCPUs (Intel Xeon)."]}}